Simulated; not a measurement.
{"formula": "MoAs", "space_group": "Pnma", "property": "phonon-limited electrical resistivity", "method": {"name": "Harmonic phonons and their coupling to the electrons by linear response in r²SCAN, without spin–orbit coupling, and then the Boltzmann equation, whose result our own script scales to the converged plasma energy", "program": "dft", "known_error": "In our tests it gave 0.35 to 1.6 times the measured resistivities of 37 compounds, and typically 0.85 times."}, "notes": ["The mesh of phonons stands for a supercell 11 Å wide. The electrons' smearing of 0.4 eV, with which the phonons were calculated, can hide a weak charge-density wave. For the sums over the Fermi surface, the phonons and their coupling were interpolated onto a much denser mesh.", "The resistivity that is given without an axis is the inverse of the conductivity's mean over directions, the mean free path is a mean too, and the plasma energy a root mean square.", "The mean free path isn't scaled to the converged plasma energy, and its convergence with the mesh for the Fermi surface wasn't checked. With an eighth of the points on the mesh for the Fermi surface, the resistivity comes out within 1%, and the wire's differs by under 1%. The full mesh's density of states is within 3% of the converged one. The phonons' own mesh wasn't refined. At q = (0, 0, 0.5), q = (0, 0.5, 0.5), q = (0.5, 0, 0) and q = (0.5, 0.5, 0) in the reciprocal axes of the cell that is given, where a distortion would double the primitive cell, the phonons are merely interpolated, so an instability there could be missed.", "In our tests on 20 superconductors, λ in r²SCAN was typically 1.5 times the value inferred from experiment.", "The remaining notes are on the crystal's structure and ground state.", "A real form can lie above another if it is made at high pressure or temperature. DFT can also misrank two forms, as r²SCAN puts rutile above anatase, and hcp Co above bcc."], "caution": "The crystal's structure or ground state is in some doubt; see the notes after the results.", "values": {"resistivity_300K_microohm_cm": 57, "resistivity_by_axis_300K_microohm_cm": {"a": 47, "b": 50, "c": 86}, "resistivity_rise_300K_percent_per_K": 0.37, "resistivity_77K_microohm_cm": 8.4, "resistivity_of_8nm_wire_along_best_of_three_axes_300K_microohm_cm": 63, "current_weighted_mean_free_path_300K_nm": 3.7, "drude_lifetime_300K_fs": 9.3, "electronic_thermal_conductivity_by_wiedemann_franz_300K_W_per_m_K": 13, "plasma_energy_eV": 3.1, "plasma_energy_by_axis_eV": {"a": 3.4, "b": 3.3, "c": 2.4}, "root_mean_square_fermi_speed_1e6_m_per_s": 0.33, "states_of_both_spins_at_fermi_level_per_eV_per_atom": 0.53, "electron_phonon_coupling_lambda": 0.49, "transport_electron_phonon_coupling": 0.5, "phonon_energy_below_which_half_of_the_transport_coupling_lies_meV": 17, "phonon_energy_below_which_half_of_the_resistivity_at_77K_lies_meV": 14}, "structure": {"cell": {"a": 6.038, "b": 3.382, "c": 6.373}, "sites": [["Mo", "4c", 0.0143, 0.25, 0.1823], ["As", "4c", 0.189, 0.25, 0.5698]], "relaxed_in": "r²SCAN", "starting_structure": "a calculated one from the Materials Project"}, "ground_state": {"method": "r²SCAN", "program": "dft", "energy_above_hull_meV_per_atom": 44, "magnetic_order": "none"}, "notes_on_the_results": {"notes": ["In μΩ cm, the resistivity is 1207 times the transport coupling, λ_tr, over the square of the plasma energy in eV, times 0.95 for how fully 300 K excites the phonons, and times 0.91 for the rest: the current favours the states that scatter least, and the bands change within kT of the Fermi level. The rise with temperature and the value at 77 K are by Ziman's formula, which at 77 K lay 10 to 80% above the full Boltzmann equation in our tests.", "The wire is a square one along a, the best of three directions at right angles, whose walls scatter every electron diffusely. Wires in other directions may differ: in our two tests on cubic metals, they gave up to 7% more in NiAl, and about twice as much in ReO₃.", "The remaining notes are on the crystal's structure and ground state.", "Another structure of this formula, one built by analogy with a form of MoP, in space group P-6m2, lies 6 meV per atom below the crystal."]}, "run_times": {"this_property": ["r²SCAN single point, 2 runs (8 atoms): 7 s (72 k-points) and 25 s (660 k-points) on 4 vCPUs.", "r²SCAN relaxation (8 atoms, 300 k-points, 3 steps): 6 s on 16 vCPUs (AMD EPYC).", "r²SCAN DFPT electron–phonon coupling with its ground state, Boltzmann resistivity and Eliashberg equations (8 atoms, 216 k-points, 8-point q-mesh, 4,096-point fine k- and q-mesh): 33 min on 60 vCPUs (Intel Xeon).", "Together these used 33 vCPU-hours."]}}